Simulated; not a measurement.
{"formula": "CuGaCr4S8", "space_group": "F-43m", "property": "magnetic ordering temperature, exchange couplings and magnons", "method": {"name": "r²SCAN fit to collinear orders' energies, with a classical Monte Carlo", "program": "The DFT code and UppASD 6.0.2", "known_error": "On insulators in our tests, it came within a quarter of the measured ordering temperature for 8 of 17, and was mostly too high."}, "notes": ["The couplings are from the energies of collinear orders, with the relaxed crystal held. 11 runs were made, in cells of up to 28 atoms. The k-meshes have 32 to 64 points.", "The Curie–Weiss temperature is much rougher than an ordering temperature, and can have the wrong sign where couplings compete.", "A coupling's neighbours are the number of such pairs that an atom of its first site has, on average.", "With the same couplings, quantum spins S would have mean-field and Curie–Weiss temperatures (S + 1)/S times as large as these classical ones.", "For Cr, Mn, Fe and Ni, r²SCAN's couplings are about 1.2 to 2.2 times too strong (judging by Alaei et al., arXiv:2504.15764). Classical spins order too low, which partly hides that in the temperature.", "The remaining notes are on the crystal's structure and ground state.", "r²SCAN can choose the wrong magnetic order, or give one to a crystal that really has none."], "caution": "Some of these results are doubtful; see the notes after them.", "structure": {"cell": {"a": 9.942}, "sites": [["Cu", "4a", 0, 0, 0], ["Ga", "4c", 0.25, 0.25, 0.25], ["Cr", "16e", 0.6283, 0.6283, 0.6283], ["S", "16e", 0.3831, 0.3831, 0.3831], ["S", "16e", 0.8669, 0.8669, 0.8669]], "relaxed_in": "r²SCAN", "starting_structure": "a calculated one from the Materials Project"}, "values": {"neel_temperature_K": null, "mean_field_temperature_K": 104, "curie_weiss_temperature_K": 72, "model_keeps_the_order": true, "magnon_bandwidth_meV": 28, "mean_spins_with_what_they_induce_μB": {"Cr": 3.0}, "chief_couplings": [{"pair": "Cr–Cr", "distance_Å": 3.42, "neighbours": 3, "spins": "parallel", "J_meV": 8.3}, {"pair": "Cr–Cr", "distance_Å": 3.61, "neighbours": 3, "spins": "67% opposed", "J_meV": 2.6}, {"pair": "Cr–Cr", "distance_Å": 7.03, "neighbours": 12, "spins": "67% opposed", "J_meV": -1.2}]}, "ground_state": {"method": "r²SCAN", "program": "dft", "energy_above_hull_meV_per_atom": 0, "magnetic_order": "antiferromagnetic"}, "notes_on_the_results": {"notes": ["They are fitted to E = −Σ J e·e over pairs of unit vectors, so a positive J favours parallel spins. There are 5 couplings, out to 7.0 Å, which take in those of longer bonds. Of the couplings, 1 is too small to tell from none, and taken as none. The fit misses the energies by 0.47 meV per spin, where those energies span 26 meV per spin. So large a misfit could hide weak couplings that matter, so the results are rough.", "All of one atom's couplings add up to: Cr +26.9 meV. In such a sum each counts as positive where it favours this order. In the model, parallel spins lie 4.2 meV per spin above this order, with the structure held.", "In the model this order is stable against every small turn, so no spiral, canting or other order lies lower.", "In a classical Monte Carlo (UppASD) it orders at 9.5 K, against 104 K in mean field. In two directions or three the order has next to no stiffness against a slow twist, since its couplings are weak there, or cancel. The Monte Carlo's figure then rests on what little holds the order together, and on the shape of the sample that was simulated, so it isn't given as a value. Whether and where the real crystal orders would also depend on quantum fluctuations and on the anisotropy, which is left out.", "The magnons are from linear spin-wave theory without anisotropy, and long waves travel at 1.4 km/s in the fastest direction. The long waves' speed in the slowest direction couldn't be settled. But the long waves depend too much on distant couplings for that to be given as a value.", "The remaining notes are on the crystal's structure and ground state.", "Without a U, the gap in r²SCAN of a compound with moments on an open d shell can be several times too narrow."]}, "run_times": {"this_property": ["r²SCAN single point, 8 runs (spin-polarised): from 18 s (14 atoms, 4×4×4 k-mesh) to 63 s (28 atoms, 36 k-points) on 4 vCPUs (AMD EPYC), summing to 5.2 min.", "r²SCAN single point, 3 runs (28 atoms, spin-polarised): from 21 s (36 k-points) to 24 s (32 k-points) on 16 vCPUs (AMD EPYC), summing to 66 s.", "UppASD, classical Heisenberg Monte Carlo temperature scan with the model's ground state and spin waves (8 spins and 72 couplings per cell, supercells of some thousands of spins): 29 s on 16 vCPUs (AMD EPYC).", "Together these used 46 vCPU-minutes."]}}